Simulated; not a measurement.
{"formula": "Sr4Pd3Cu", "space_group": "Pmm2", "property": "optical response and colour of a metal", "method": {"name": "r²SCAN", "program": "dft", "known_error": "In our tests on 21 metals, its reflectance near 633 nm missed the measured one by 4 percentage points in the median, but by 19 to 28 in copper, TiN and AuAl₂, and in an earlier test by 38 in VN."}, "notes": ["The spectrum is that of independent particles, without local fields or spin–orbit coupling. The free electrons' damping isn't calculated, but taken as 0.1 eV. The transitions between bands are smeared by 0.1 eV, and their lifetimes, which would smooth peaks and dips, are left out.", "A reflectance is a flat surface's at normal incidence, and the colour is that of its mirror reflection in daylight. They and ε are means over polarisations. The film is free-standing and has that mean ε, and the sunlight is AM1.5G. The sphere is far smaller than the wavelength, and a value for a range is a mean over photon energy.", "The lowest plasmon is taken as the first energy at which ε₁ rises through zero with an ε₂ under 2, or under 5 if that zero is sharp. The strongest peak of energy loss can lie far higher."], "values": {"unscreened_plasma_energy_of_free_electrons_eV": 3.47, "least_unscreened_plasma_energy_over_polarisations_eV": 3.06, "polarisation_of_plasmon_and_onset": "along b", "lowest_plasmon_eV": 6.46, "interband_onset_eV": null, "reflectance_percent": {"450 nm": 42, "550 nm": 46, "633 nm": 48, "650 nm": 47}, "permittivity_at_633_nm": {"ε1": -1.5, "ε2": 12}, "interband_ε2": {"0.5 eV": 15, "0.75 eV": 22, "1 eV": 24, "1.25 eV": 19, "1.5 eV": 15, "2 eV": 12, "3 eV": 7.5, "5 eV": 3.5}, "plasmonic_quality_−ε1/ε2_at_633_nm": 0.13, "colour_CIELAB": {"L*": 74, "a*": 1, "b*": 4, "C*": 5}, "sunlight_absorbed_by_an_opaque_piece_percent": 49, "daylight_through_a_10_nm_film_percent": 40, "width_of_hyperbolic_range_eV": 0.0, "absorption_of_a_small_sphere_in_water_um2_per_um3": {"400 to 700 nm": 26, "700 to 1350 nm": 8.2}, "mean_interband_ε2_from_800_to_2500_nm": 19}, "structure": {"cell": {"a": 4.299, "b": 4.466, "c": 11.442}, "sites": [["Sr", "1a", 0, 0, 0], ["Sr", "1b", 0, 0.5, 0.284], ["Sr", "1c", 0.5, 0, 0.5028], ["Sr", "1d", 0.5, 0.5, 0.7747], ["Pd", "1a", 0, 0, 0.7143], ["Pd", "1b", 0, 0.5, 0.5669], ["Pd", "1c", 0.5, 0, 0.1981], ["Cu", "1d", 0.5, 0.5, 0.0835]], "relaxed_in": "r²SCAN", "starting_structure": "a calculated one from the Alexandria database"}, "ground_state": {"method": "r²SCAN", "program": "dft", "energy_above_hull_meV_per_atom": 6, "magnetic_order": "none"}, "notes_on_the_results": {"notes": ["The free electrons' plasma energy is 3.47 eV (3.1 along a, 4.0 along b and 3.3 along c). The plasmon is given for light polarised along b, where the crystal conducts best. With the transitions between bands, the lowest plasmon lies at 6.46 eV, where that polarisation's ε₁ rises through zero and ε₂, with the free electrons' part, is 1.2. By axis, the lowest plasmons are: 6.95 eV (a zero at 0.75 eV is too damped) along a, 6.46 eV along b and 7.13 eV (a zero at 0.71 eV is too damped) along c.", "Up to 8 eV, the mean ε₂ of the transitions between bands has a local peak of 24 at 1.0 eV. For light polarised along b, the ε₂ of the transitions between bands is already over 1 at 0.3 eV, the lowest energy that is looked at, so no onset is given. A clear window, in which it stays under 1 just above the plasmon, is looked for only where the plasmon lies under 5 eV.", "At 633 nm, by axis, ε is 1.4 + 10i along a, −5.9 + 15i along b and −0.08 + 11i along c. Depending on the polarisation, it reflects 40% along a, 58% along b and 44% along c, a contrast of 18 points.", "The absorption of a small sphere of it in water has no strong, clear peak between 0.5 and 5 eV, but rises to 132 μm² per μm³ by 5 eV. The sphere's plasmon needs ε₁ near −3.5 and a small ε₂.", "From 1.34 eV to 3.36 eV, ε₁ is negative for one polarisation and positive for another, and that is the widest of several such stretches. But to count as hyperbolic it has to be larger in size than ε₂ in both, and no such range is 0.05 eV wide. Within that stretch it comes nearest at 3.08 eV, where ε is 2.2 + 7.5i along a, −2.6 + 6.4i along b and −0.12 + 8.7i along c."]}, "run_times": {"this_property": ["r²SCAN single point with independent-particle optics (8 atoms, 288 k-points, 96 empty bands): 49 min on 4 vCPUs (AMD EPYC)."]}}